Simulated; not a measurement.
{"formula": "La4GaGe3", "space_group": "Pmm2", "property": "electric field gradients and quadrupole couplings", "method": {"name": "r²SCAN", "program": "dft", "known_error": "In our tests on 74 crystals, none a known magnet or with a U, 83 quadrupole couplings lay typically 10% from the measured ones, but small ones can be far off, and in four salts with nearly degenerate d orbitals Fe's Mössbauer splittings were mostly 1.6 to 3 times too large."}, "notes": ["The gradients are for atoms at rest. Vzz is the tensor's principal value of largest size. A coupling is the size of eQVzz/h, for the isotope's tabulated quadrupole moment Q (Stone, IAEA, INDC(NDS)-0833, 2021). A site's number counts its element's sites in the structure's order.", "The gradients are those of the magnetic state, whose order, uneven filling of the orbitals or slight distortion can give a site a gradient or an asymmetry that the structure's symmetry forbids. Where it makes a site's atoms differ, the largest is given. An NQR line leaves out the hyperfine field of that order, which would split it.", "The remaining notes are on the crystal's structure and ground state.", "r²SCAN can give a metal moments that are too large, or that the real one lacks, and can choose the wrong order."], "caution": "Some of these results are doubtful; see the notes after them.", "structure": {"cell": {"a": 4.163, "b": 4.573, "c": 11.476}, "sites": [["La", "1a", 0, 0, 0], ["La", "1b", 0, 0.5, 0.4996], ["La", "1c", 0.5, 0, 0.2822], ["La", "1d", 0.5, 0.5, 0.7816], ["Ga", "1a", 0, 0, 0.7104], ["Ge", "1b", 0, 0.5, 0.2148], ["Ge", "1c", 0.5, 0, 0.5695], ["Ge", "1d", 0.5, 0.5, 0.0674]], "relaxed_in": "r²SCAN", "starting_structure": "a calculated one from the Alexandria database"}, "values": {"sites": {"La1": {"Vzz_1e21_V_per_m2": -2.07, "asymmetry": 0.64, "isotope": "139La", "quadrupole_coupling_size_MHz": 10.3, "highest_NQR_line_MHz": 2.12}, "La2": {"Vzz_1e21_V_per_m2": -3.56, "asymmetry": 0.97, "isotope": "139La", "quadrupole_coupling_size_MHz": 17.7, "highest_NQR_line_MHz": 3.41}, "La3": {"Vzz_1e21_V_per_m2": -2.26, "asymmetry": 0.63, "isotope": "139La", "quadrupole_coupling_size_MHz": 11.3, "highest_NQR_line_MHz": 2.31}, "La4": {"Vzz_1e21_V_per_m2": -6.65, "asymmetry": 0.41, "isotope": "139La", "quadrupole_coupling_size_MHz": 33.1, "highest_NQR_line_MHz": 6.97}, "Ga": {"Vzz_1e21_V_per_m2": -5.83, "asymmetry": 0.91, "Vzz_axis": "along b", "isotope": "69Ga", "quadrupole_coupling_size_MHz": 24.1, "highest_NQR_line_MHz": 13.6}, "Ge1": {"Vzz_1e21_V_per_m2": -11.0, "asymmetry": 0.51, "isotope": "73Ge", "quadrupole_coupling_size_MHz": 51.9, "highest_NQR_line_MHz": 8.47}, "Ge2": {"Vzz_1e21_V_per_m2": -6.2, "asymmetry": 0.64, "isotope": "73Ge", "quadrupole_coupling_size_MHz": 29.4, "highest_NQR_line_MHz": 4.73}, "Ge3": {"Vzz_1e21_V_per_m2": -11.0, "asymmetry": 0.49, "isotope": "73Ge", "quadrupole_coupling_size_MHz": 52.0, "highest_NQR_line_MHz": 8.5}}}, "ground_state": {"method": "r²SCAN", "program": "dft", "energy_above_hull_meV_per_atom": 40, "magnetic_order": "antiferromagnetic"}, "notes_on_the_results": {"notes": ["By Löwdin's projections, Ga's p orbital along the axis of Vzz holds 0.88 electrons, and the two across it 0.72 each on average. These counts move charge from anions to cations, so they compare only between sites with like neighbours, and to about 0.03 electron. In our tests an imbalance of under 0.2 electron followed the gradient poorly.", "At La1, La2, La3, La4, Ge1, Ge2 and Ge3, a coarser mesh of k-points may change the gradient by up to a quarter, or by 0.04 × 10²¹ V/m² where it is small.", "Where the asymmetry is near 1, Vzz's sign and axis say little."]}, "run_times": {"this_property": ["r²SCAN single point with electric field gradients, 2 runs (16 atoms, spin-polarised): 1.7 min (216 k-points) and 3.2 min (440 k-points) on 16 vCPUs (AMD EPYC).", "r²SCAN single point (16 atoms, 216 k-points, spin-polarised): 2.6 min on 16 vCPUs (AMD EPYC).", "Together these used 2.0 vCPU-hours."]}}